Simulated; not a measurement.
{"formula": "Ba2AmRuO6", "space_group": "Fm-3m", "property": "band gap", "method": {"name": "HSE06, without phonons or spin–orbit coupling", "program": "our DFT code", "known_error": "We have no test on such magnets, and in our tests on four magnetic dioxides of actinides HSE06 missed the measured gap by 0.3 eV on average."}, "notes": ["The least direct gap is taken within one spin.", "With americium this gap may depend on the code: in our one test, of its diiodide, VASP's was 0.4 eV narrower than our DFT code's.", "HSE06 with spin–orbit coupling isn't set up here for magnets.", "Spin–orbit coupling, which is left out, splits a partly filled f shell, and may change this gap markedly.", "The remaining notes are on the crystal's structure and ground state.", "Nearly all the compounds of Am from which the hull is built are copies of like elements' compounds, so a missing competing phase is likelier than usual.", "A partly filled 5f shell has several states in r²SCAN, and a calculation can end in one that is up to 0.1 eV per atom above the lowest, with another gap and another ranking of the magnetic orders. In our tests against measurement, r²SCAN bound trivalent americium too weakly, by about 0.8 eV for each Am atom, and tetravalent by 0.4. So it can make americium divalent where it really isn't.", "The ground state's moments on americium are the spins alone, without the orbital moments that spin–orbit coupling brings. In trivalent americium, the usual kind, the orbital moment cancels the spin, so americium may really have no moment.", "r²SCAN puts the filled 5f levels of americium too high and the empty ones too low, which can close a gap, and then makes its magnetic order unreliable.", "Without a U, r²SCAN can turn an insulating oxide or halide with moments into a metal.", "The magnetic orders were compared without spin–orbit coupling, which is strong on Ru, and can change which is lowest.", "r²SCAN can give a metal moments that are too large, or that the real one lacks, and can choose the wrong order."], "caution": "Some of these results are doubtful; see the notes after them.", "structure": {"cell": {"a": 8.412}, "sites": [["Ba", "8c", 0.25, 0.25, 0.25], ["Am", "4a", 0, 0, 0], ["Ru", "4b", 0.5, 0.5, 0.5], ["O", "24e", 0.2651, 0, 0]], "relaxed_in": "r²SCAN", "starting_structure": "a guess, made by putting other elements into another crystal's structure, with its cell estimated from like compounds, by learned potentials and a fit to DFT's volumes"}, "values": {"band_gap_eV": 0.13, "gap_type": "indirect", "valence_top_at": "Γ", "conduction_bottom_at": "X", "least_direct_gap_eV": 0.3, "least_direct_gap_at": "X", "band_gap_with_spin_orbit_eV": null}, "ground_state": {"method": "r²SCAN", "program": "our DFT code", "energy_above_hull_meV_per_atom": 0, "band_gap_eV": 0.0, "band_gap_with_spin_orbit_eV": 0.0, "magnetic_order": "ferrimagnetic"}, "notes_on_the_results": {"notes": ["Both edges belong to the majority spin.", "HSE06 can hold up moments and open a false gap in a compound of a 4d or 5d metal that is really a metal, as many ruthenates and molybdates are.", "The remaining notes are on the crystal's structure and ground state.", "The crystal's relaxation began in space group R-3 with 10 atoms in the primitive cell, and ended within 0.03 Å of the higher symmetry of space group Fm-3m.", "A distortion to a lower symmetry strains the crystal by up to 1.1% and shifts atoms by up to 0.01 Å, which is averaged out in the structure that is given.", "Spin–orbit coupling takes the ground state's density of states at the Fermi level from 0.19 to 0.50 per eV per atom. So large a change may come from a sharp peak, and is then unreliable."]}, "run_times": {"this_property": ["Our DFT code, HSE06 single point with band energies, 3 runs (10 atoms, 5×5×5 k-mesh, spin-polarised): from 8.3 min to 26 min (both of those: bands at 16 k-points) on 16 vCPUs (AMD EPYC), summing to 58 min.", "Our DFT code, PBEsol+U single point, 6 runs (10 atoms, 3×3×3 k-mesh, spin-polarised): 5 to 39 s each on 4 vCPUs (AMD EPYC), summing to 73 s.", "Our DFT code, PBEsol+U search for the lowest filling of the orbitals (10 atoms, 3×3×3 k-mesh, spin-polarised, light settings): 24 s on 4 vCPUs (AMD EPYC).", "Together these used 16 vCPU-hours."]}}